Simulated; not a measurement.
{"formula": "Ca3Si9B36C", "space_group": "R3m", "property": "Seebeck coefficient against doping and temperature", "of": {"carriers": "holes"}, "method": {"name": "Boltzmann equation at a constant relaxation time, on r²SCAN's bands with spin–orbit coupling", "program": "The DFT code and BoltzTraP2 26.3.1", "known_error": "In our only tests with gaps over 1 eV in r²SCAN, on three oxides and TiCoSb, whose gaps reach 2.2 eV, it fell short of all 14 measured coefficients, typically by a third."}, "notes": ["BoltzTraP2 interpolated the bands from 102 k-points that symmetry leaves distinct, and misses further points near the edges by about 1 meV.", "Each mass is that of one parabolic band with as many holes and the same conductivity or Seebeck coefficient.", "The values without an axis are for grains of all orientations side by side.", "While one sign of carrier conducts, the coefficient depends on how the relaxation time changes with energy, and not on its length. The second set of values has scattering in proportion to the density of states, which in doped crystals missed measurements by more, nearly always falling short, and sometimes had the wrong sign.", "The highest power factor is sought among the dopings of 10¹⁷ to 10²¹ per cm³ that give the coefficient the carriers' own sign, and leave the Fermi level within 0.5 eV of the gap.", "Doping only moves the Fermi level in the static crystal's bands, which is crude at 10²¹ per cm³. Phonon drag and polarons are left out, and whether the crystal can be so doped or so heated isn't calculated.", "The remaining notes are on the crystal's structure and ground state.", "The gap in r²SCAN is typically 20 to 30% too narrow, by our tests."], "caution": "Some of these results are doubtful; see the notes after them.", "structure": {"cell": {"a": 10.146, "c": 16.558}, "sites": [["Ca", "9b", 0.1661, 0.8339, 0], ["Si", "3a", 0, 0, 0.0945], ["Si", "3a", 0, 0, 0.2364], ["Si", "3a", 0, 0, 0.7116], ["Si", "9b", 0.1325, 0.8675, 0.2728], ["Si", "9b", 0.1999, 0.8001, 0.7288], ["B", "9b", 0.0858, 0.9142, 0.5632], ["B", "9b", 0.1432, 0.8568, 0.3982], ["B", "9b", 0.1855, 0.8145, 0.6034], ["B", "9b", 0.2366, 0.7634, 0.4367], ["B", "18c", 0.0007, 0.1783, 0.8642], ["B", "18c", 0.0069, 0.2952, 0.5518], ["B", "18c", 0.0393, 0.3631, 0.4505], ["B", "18c", 0.1603, 0.4908, 0.1356], ["C", "3a", 0, 0, 0.6006]], "relaxed_in": "r²SCAN", "starting_structure": "a guess, made by putting other elements into another crystal's structure, and relaxing or resizing it with learned potentials"}, "values": {"net_doping_per_cm3": [1e+18, 1e+19, 1e+20, 1e+21], "seebeck_coefficient_microvolt_per_K": {"300 K": [569, 372, 184, 38], "600 K": [649, 451, 256, 77], "900 K": [694, 496, 299, 114]}, "seebeck_coefficient_with_scattering_by_density_of_states_microvolt_per_K": {"300 K": [514, 317, 134, -2], "600 K": [596, 398, 203, 36], "900 K": [645, 447, 250, 70]}, "seebeck_coefficient_by_axis_microvolt_per_K": {"a": {"300 K": [569, 372, 184, 37], "600 K": [648, 450, 254, 74], "900 K": [692, 494, 297, 111]}, "c": {"300 K": [570, 372, 184, 40], "600 K": [650, 452, 257, 82], "900 K": [697, 498, 302, 118]}}, "conductivity_over_relaxation_time_1e18_per_ohm_m_s": {"300 K": [0.032, 0.32, 3.1, 20], "600 K": [0.025, 0.25, 2.4, 16], "900 K": [0.019, 0.19, 1.8, 14]}, "conductivity_over_relaxation_time_by_axis_1e18_per_ohm_m_s": {"a": {"300 K": [0.029, 0.29, 2.8, 18], "600 K": [0.022, 0.22, 2.1, 14], "900 K": [0.017, 0.17, 1.6, 12]}, "c": {"300 K": [0.039, 0.39, 3.8, 24], "600 K": [0.03, 0.3, 2.9, 20], "900 K": [0.023, 0.23, 2.2, 17]}}, "undoped_seebeck_coefficient_microvolt_per_K": {"900 K": -380}, "undoped_seebeck_coefficient_with_scattering_by_density_of_states_microvolt_per_K": {"900 K": -839}, "undoped_seebeck_coefficient_by_axis_microvolt_per_K": {"a": {"900 K": -573}, "c": {"900 K": 321}}, "undoped_conductivity_over_relaxation_time_1e18_per_ohm_m_s": {"900 K": 7.8e-05}, "undoped_conductivity_over_relaxation_time_by_axis_1e18_per_ohm_m_s": {"a": {"900 K": 9.1e-05}, "c": {"900 K": 5e-05}}, "undoped_carriers_of_each_sign_per_cm3": {"900 K": 1300000000000000.0}, "fermi_level_below_the_valence_band_top_eV": {"300 K": [-0.11, -0.05, 0.02, 0.16], "600 K": [-0.28, -0.16, -0.03, 0.14], "900 K": [-0.47, -0.29, -0.11, 0.11]}, "conductivity_mass_in_electron_masses": {"300 K": [0.87, 0.88, 0.91, 1.4], "600 K": [1.1, 1.1, 1.2, 1.7], "900 K": [1.5, 1.5, 1.5, 2.1]}, "seebeck_mass_in_electron_masses": {"300 K": [1.8, 1.8, 1.8, 1.3], "600 K": [1.7, 1.7, 1.6, 1.3], "900 K": [1.6, 1.6, 1.6, 1.4]}, "highest_power_factor_over_relaxation_time_1e10_W_per_m_K2_s": {"300 K": 11, "600 K": 18, "900 K": 22}, "doping_at_that_power_factor_per_cm3": {"300 K": 1e+20, "600 K": 3e+20, "900 K": 4e+20}, "seebeck_coefficient_at_that_power_factor_microvolt_per_K": {"300 K": 155, "600 K": 180, "900 K": 184}, "gap_of_these_bands_eV": 1.87}, "ground_state": {"method": "r²SCAN", "program": "dft", "energy_above_hull_meV_per_atom": 0, "magnetic_order": "none"}, "notes_on_the_results": {"notes": ["The bands have a gap of 1.87 eV, against a gap of 1.87 eV without spin–orbit coupling.", "Within 0.3 eV of their top, the valence bands have maxima at the zone-boundary point k = (0.5, 0, 0.5) (3 valleys). Here k is in the reciprocal axes of the conventional cell. Valleys with a barrier of under 15 meV between them count as one.", "The undoped values hang on the gap, and the coefficient above all on the assumption that electrons and holes have the same relaxation time. At 900 K they hold only for a perfect crystal, since a real one's defects can outnumber so few carriers. At 900 K the coefficient can be tens of μV/K off, since the sums count no state over 18 kT from the Fermi level. At 300 and 600 K the gap is too wide for the sums to give them."]}, "run_times": {"this_property": ["r²SCAN+SOC single point with band energies, 3 runs (49 atoms, 3×3×3 k-mesh): from 46 s (bands at 14 k-points) to 3.1 min (bands at 82 k-points) on 16 vCPUs (Intel Xeon), summing to 5.7 min.", "BoltzTraP2, band interpolation and Boltzmann transport (49 atoms, 30 bands, 102 irreducible k-points): 4 s on 4 vCPUs (AMD EPYC).", "BoltzTraP2, band interpolation and search for valleys (49 atoms, 30 bands, 102 irreducible k-points): 3 s on 4 vCPUs (AMD EPYC).", "Together these used 91 vCPU-minutes."]}}